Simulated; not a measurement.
{"formula": "Y2BiH3", "space_group": "C2/m", "property": "effective masses", "method": {"name": "r²SCAN without spin–orbit coupling or phonons, as the bare bands' conductivity masses, averaged over each edge's carriers at 300 K", "program": "The DFT code and BoltzTraP2 26.3.1", "known_error": "Without spin–orbit coupling, masses in compounds of Tl, Pb, Bi, Po or At can be far off, and in our tests on two lead chalcogenides were about four times the measured ones or more."}, "notes": ["A carrier's mass is the harmonic mean over directions.", "The distance to the next band is the least at one k-point, among the states within 0.1 eV of the edge.", "Spin–orbit coupling on its heavy atoms can change the masses markedly.", "Coordinates of k are in the reciprocal axes of the conventional cell.", "The remaining notes are on the crystal's structure and ground state.", "Without spin–orbit coupling, the gap in r²SCAN of a compound of Pb, Bi or Po can be far wider than the real one, as it is in PbTe and Bi₂Te₃.", "With spin–orbit coupling a gap in r²SCAN is usually too narrow, so it needn't be nearer the real one than the gap without."], "caution": "Some of these results are doubtful; see the notes after them.", "structure": {"cell": {"a": 14.912, "b": 3.933, "c": 7.237, "beta": 114.61}, "sites": [["Y", "4i", 0.03, 0, 0.2717], ["Y", "4i", 0.3009, 0, 0.3245], ["Bi", "4i", 0.3658, 0, 0.9546], ["H", "4i", 0.0931, 0, 0.6211], ["H", "4i", 0.1923, 0, 0.4716], ["H", "4i", 0.436, 0, 0.5905]], "relaxed_in": "r²SCAN", "starting_structure": "a calculated one from the Alexandria database"}, "values": {"electron_mass_mₑ": 0.49, "electron_masses_by_direction_mₑ": {"at 6° from c": 0.33, "at 6° from the normal to the bc plane": 0.55, "along b": 0.77}, "electron_density_of_states_mass_mₑ": 0.8, "effective_density_of_conduction_states_at_300_K_per_cm3": 1.8e+19, "conduction_bottom_at": "near k = (1, 0.27, 0)", "distance_to_the_next_conduction_band_eV": 0.93, "hole_mass_mₑ": 0.25, "hole_masses_by_direction_mₑ": {"at 7° from a": 0.17, "at 7° from the normal to the ab plane": 0.23, "along b": 0.51}, "hole_density_of_states_mass_mₑ": 0.41, "effective_density_of_valence_states_at_300_K_per_cm3": 6.6e+18, "valence_top_at": "near k = (0, 0.1, 0)", "distance_to_the_next_valence_band_eV": 0.33}, "ground_state": {"method": "r²SCAN", "program": "dft", "energy_above_hull_meV_per_atom": 28, "magnetic_order": "none"}, "notes_on_the_results": {"notes": ["Spin–orbit coupling may invert these bands, which would make these masses false."]}, "run_times": {"this_property": ["r²SCAN single point with band energies, 5 runs (12 atoms, 135 k-points): from 6 s (bands at 85 k-points) to 11 s (bands at 259 k-points) on 16 vCPUs (Intel Xeon), summing to 39 s.", "r²SCAN single point with band energies (12 atoms, 135 k-points, bands at 1 k-point): 10 s on 4 vCPUs (Intel Xeon).", "BoltzTraP2, band interpolation and Boltzmann transport (12 atoms, 4 bands, 589 irreducible k-points): 6 s on 4 vCPUs (Intel Xeon).", "Together these used 11 vCPU-minutes."]}}